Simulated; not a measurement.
{"material": "amorphous SiO₂/largely crystalline HfO₂ with an oxide layer of 75% Mo and 25% Sc", "family": "dipole layers between amorphous silica and largely crystalline hafnia", "design": {"dopant": "Sc", "codopant": "Mo", "share": 75}, "added_cations_1e14_per_cm2": {"Mo": 5.44, "Sc": 1.81}, "method": "Learned potentials made this structure. NEP89 quenched the two films, and PET-MAD relaxed them, and then, with every mass set to 25 u, melted the middle of the stack at 5000 K, held it at 3200 K for 4.5 ps, cooled it to 1400 K in 9 ps and then to 100 K, and relaxed it. r²SCAN at 500 eV (PAW, Γ point, dipole correction) then relaxed it for up to 12 steps, towards 0.12 eV/Å. Atoms tagged 0 stayed where the potentials put them, and those tagged 2 moved as one body. The undoped stacks' and crystalline oxides' values were calculated beforehand in the DFT code, with the same PAW files. A threshold shift is the vacuum step of a blank, which is the same stack with a layer of HfO₂, less this stack's.", "check_against_measurements": "This method missed its check: for six elements, differences between mean shifts were 0.32 V off, where 0.25 was allowed and predicting no change gives 0.44. That supports a large change's direction, and not its size. The other quantities are unchecked. No measured shift was compared for Mo. Measured with Sc alone, in other stacks: −0.05 V for a whole film of its oxide, with fixed charge taken out (Adachi et al., ECS Transactions 11(4), 157, 2007).", "limits": "There is no silicon channel, gate metal or fixed charge, and the layer was put at the interface by hand. The potentials have no explicit long-range electrostatics. PET-MAD's energies favour large dipoles more than r²SCAN's do, so it probably exaggerates differences between layers. The slab's free faces can set its gap. The melt's height is fixed by an assumed volume for each oxide, which the added thickness mostly repeats.", "note": "This is one small glass. Its step scatters from glass to glass by 0.6 to 1.2 V, depending on the layer, so only the mean of many is a prediction. A state's shares are as the DFT code divides it among the atoms, and another division would give other shares.", "zero_of_the_shifts": "The blank only adds HfO₂ to HfO₂, which should shift nothing, yet its vacuum step lies 0.26 ± 0.05 V from that of the stack with no layer, for an unknown cause. So the zero of these shifts is unsure by about that much, and those from the blank were mostly more negative than the measured ones. This layer's mean shift is negative from the blank and positive from the stack with no layer, so the calculation doesn't show which way it moves a threshold.", "threshold_shift_of_all_cells_V": {"mean": -0.142, "standard_error": 0.07, "cells": 127, "mean_from_the_stack_with_no_layer": 0.121}, "r2SCAN": {"vacuum_step_hafnia_less_silica_eV": -1.003, "slab_gap_eV": 2.789, "highest_filled_state_shares": {"Si": 0.0, "O": 0.95, "Hf": 0.04, "Mo": 0.0, "Sc": 0.0}, "lowest_empty_state_shares": {"Si": 0.0, "O": 0.37, "Hf": 0.03, "Mo": 0.6, "Sc": 0.0}, "threshold_shift_V": -0.525, "largest_force_left_eV_per_angstrom": 0.071, "dopants": {"Mo": {"effective_coordination_number": 3.86, "oxygen_bond_angstrom": 1.784, "share_of_its_oxygens_on_Si": 0.12, "share_of_its_oxygens_on_Hf": 0.48}, "Sc": {"effective_coordination_number": 5.22, "oxygen_bond_angstrom": 2.086, "share_of_its_oxygens_on_Si": 0.1, "share_of_its_oxygens_on_Hf": 0.7}}, "Si_O_Si_bridges": 46, "oxygens_on_one_Si": 4, "O_O_bonds": 0}, "structure_from_the_learned_potentials": {"cell_angstrom": [10.5, 10.5, 30.0], "elements": "Si O O O O O O O O O Si O Si O O Si Si Si O O O O Si O O O O O Si O O Si O O O Si Si O O O O O O O O Si O Si O O Si Si Si O Si Si Si Si O O Si O O Si O O O Si O O Si O O O Hf Hf Hf O O Hf Hf O O O O Hf O O O Hf O O Hf O O O Hf O O Hf Hf Hf O Hf O O O O Hf O Hf O O O Hf Hf O O O O Hf O Hf O Hf O O O O Hf O O O O O O O Hf O O O O Hf Hf Mo O O Mo O O Sc O O O O O O O O O Sc O Mo O O Mo Mo O O O Mo O O", "tags": "10111111100010110000100100100100111111000100100010111111100011001100011121121111111122221112121212122121122122222111212221212212122211211121122211111111111111111111111111111", "positions_angstrom": [[6.789, 4.223, 11.322], [1.604, 3.578, 8.482], [9.125, 1.672, 9.284], [10.353, 3.509, 10.579], [7.714, 5.46, 11.799], [8.119, 9.922, 9.946], [6.485, 0.752, 19.233], [5.978, 4.626, 9.968], [5.655, 9.254, 10.234], [5.848, 6.997, 8.845], [1.526, 3.075, 6.949], [8.261, 9.441, 5.218], [9.223, 2.36, 10.724], [1.726, 1.472, 6.883], [9.871, 6.939, 11.801], [0.515, 8.062, 11.649], [8.939, 3.014, 5.864], [4.393, 4.19, 6.891], [9.164, 0.213, 7.341], [5.529, 4.785, 5.832], [3.948, 0.679, 10.535], [5.599, 0.946, 6.046], [9.341, 0.075, 5.723], [0.15, 9.343, 12.6], [7.541, 5.536, 7.402], [2.897, 3.779, 6.285], [4.048, 3.22, 14.344], [0.413, 10.182, 5.461], [8.28, 0.438, 8.661], [1.942, 7.386, 12.018], [4.138, 5.215, 8.124], [7.196, 8.347, 5.85], [1.71, 5.282, 10.554], [7.516, 8.056, 11.677], [1.468, 0.509, 9.778], [0.281, 0.455, 12.713], [1.575, 9.45, 9.299], [5.679, 3.907, 12.437], [1.435, 9.415, 7.701], [3.192, 10.084, 5.813], [8.231, 4.339, 5.16], [9.691, 1.252, 11.821], [5.116, 2.912, 7.586], [6.744, 0.899, 8.376], [8.413, 6.744, 9.576], [7.1, 5.345, 5.842], [7.702, 2.66, 6.887], [7.386, 6.855, 8.346], [3.034, 8.892, 9.74], [7.171, 6.848, 5.162], [1.362, 3.798, 10.062], [4.962, 5.766, 9.4], [2.455, 1.21, 10.881], [7.763, 2.961, 11.076], [4.328, 9.864, 9.628], [8.388, 6.784, 11.201], [7.011, 9.452, 11.058], [1.708, 10.411, 6.445], [7.702, 8.119, 7.379], [9.097, 1.572, 5.072], [4.545, 4.431, 13.463], [3.309, 5.208, 12.748], [4.488, 10.1, 8.042], [6.295, 1.896, 7.184], [0.494, 8.562, 10.092], [1.805, 0.838, 12.323], [5.653, 8.899, 5.868], [4.717, 10.113, 6.433], [10.487, 3.394, 6.375], [2.431, 2.808, 10.776], [2.757, 6.078, 11.502], [4.042, 6.366, 10.564], [4.722, 5.99, 24.928], [1.208, 5.89, 21.225], [5.158, 5.926, 19.503], [6.161, 9.493, 23.401], [10.404, 2.468, 19.631], [6.546, 4.335, 19.263], [1.131, 7.746, 19.458], [7.817, 0.792, 20.8], [2.621, 7.712, 20.828], [3.731, 5.953, 21.04], [3.733, 0.27, 18.916], [6.432, 6.026, 21.246], [2.28, 5.992, 24.877], [0.91, 2.492, 23.396], [9.972, 9.492, 24.928], [5.046, 0.743, 23.11], [1.327, 0.749, 19.325], [6.866, 0.751, 17.063], [8.961, 9.447, 20.956], [10.295, 7.742, 23.113], [5.187, 9.398, 19.563], [5.047, 7.741, 23.114], [4.018, 4.297, 19.186], [10.296, 4.243, 23.112], [0.002, 9.56, 19.551], [2.28, 2.493, 24.869], [6.636, 7.657, 19.245], [8.826, 4.241, 24.505], [6.163, 2.492, 23.406], [7.834, 4.237, 20.791], [9.972, 5.992, 24.927], [7.858, 7.736, 20.88], [3.746, 9.497, 21.101], [5.046, 4.241, 23.113], [2.322, 0.74, 22.914], [8.543, 3.018, 13.834], [0.911, 5.993, 23.402], [2.28, 9.496, 24.874], [3.574, 4.24, 24.502], [7.531, 2.495, 24.884], [7.574, 4.238, 22.921], [5.095, 6.304, 17.298], [2.685, 4.183, 20.755], [0.008, 5.965, 19.549], [7.574, 0.748, 22.921], [1.215, 2.517, 21.237], [7.573, 7.742, 22.92], [4.721, 9.491, 24.925], [3.574, 0.74, 24.499], [6.472, 2.515, 21.204], [6.16, 5.991, 23.403], [5.586, 8.385, 15.072], [3.575, 7.74, 24.503], [7.531, 9.496, 24.874], [6.425, 9.468, 21.216], [2.324, 4.244, 22.915], [1.175, 9.544, 21.256], [8.825, 7.742, 24.504], [9.974, 2.491, 24.925], [10.295, 0.742, 23.11], [9.124, 7.851, 18.893], [6.066, 0.516, 15.284], [4.721, 2.49, 24.928], [0.757, 9.666, 17.519], [4.056, 7.736, 19.328], [2.66, 0.713, 20.849], [7.531, 5.993, 24.876], [9.256, 0.772, 19.263], [9.331, 4.217, 19.352], [2.323, 7.742, 22.919], [0.911, 9.492, 23.4], [8.826, 0.742, 24.504], [1.031, 4.181, 17.076], [2.538, 1.256, 16.375], [0.331, 2.573, 17.562], [5.306, 9.727, 13.689], [5.314, 5.531, 14.456], [10.462, 0.988, 14.254], [4.356, 1.757, 15.52], [8.474, 9.681, 16.893], [1.336, 4.256, 19.183], [2.669, 4.202, 16.676], [8.964, 2.473, 21.105], [7.708, 7.015, 16.46], [6.125, 9.337, 17.592], [5.413, 2.121, 17.272], [3.11, 6.881, 15.397], [4.57, 8.557, 12.718], [5.298, 2.688, 19.344], [3.344, 9.192, 16.813], [7.74, 8.247, 17.603], [0.139, 3.84, 15.347], [0.319, 5.784, 17.437], [4.761, 6.82, 15.641], [9.542, 2.418, 15.026], [9.005, 6.103, 20.944], [6.62, 10.321, 12.416], [3.762, 2.38, 20.782], [2.386, 10.407, 17.51], [8.431, 1.944, 16.327], [3.97, 0.313, 13.924]]}, "structure_after_r2SCAN": {"cell_angstrom": [10.5, 10.5, 30.0], "elements": "Si O O O O O O O O O Si O Si O O Si Si Si O O O O Si O O O O O Si O O Si O O O Si Si O O O O O O O O Si O Si O O Si Si Si O Si Si Si Si O O Si O O Si O O O Si O O Si O O O Hf Hf Hf O O Hf Hf O O O O Hf O O O Hf O O Hf O O O Hf O O Hf Hf Hf O Hf O O O O Hf O Hf O O O Hf Hf O O O O Hf O Hf O Hf O O O O Hf O O O O O O O Hf O O O O Hf Hf Mo O O Mo O O Sc O O O O O O O O O Sc O Mo O O Mo Mo O O O Mo O O", "tags": "10111111100010110000100100100100111111000100100010111111100011001100011121121111111122221112121212122121122122222111212221212212122211211121122211111111111111111111111111111", "positions_angstrom": [[6.833, 4.203, 11.282], [1.604, 3.578, 8.482], [9.13, 1.661, 9.294], [10.391, 3.484, 10.588], [7.76, 5.433, 11.767], [8.156, 9.885, 9.908], [6.814, 0.624, 19.165], [6.05, 4.608, 9.909], [5.698, 9.232, 10.219], [5.848, 6.997, 8.845], [1.526, 3.075, 6.949], [8.261, 9.441, 5.218], [9.267, 2.333, 10.737], [1.726, 1.472, 6.883], [9.917, 6.908, 11.779], [0.573, 8.019, 11.64], [8.939, 3.014, 5.864], [4.393, 4.19, 6.891], [9.164, 0.213, 7.341], [5.529, 4.785, 5.832], [4.004, 0.664, 10.528], [5.599, 0.946, 6.046], [9.341, 0.075, 5.723], [0.214, 9.308, 12.578], [7.541, 5.536, 7.402], [2.897, 3.779, 6.285], [4.207, 3.204, 14.354], [0.413, 10.182, 5.461], [8.28, 0.438, 8.661], [1.997, 7.352, 12.028], [4.138, 5.215, 8.124], [7.196, 8.347, 5.85], [1.752, 5.252, 10.57], [7.56, 8.029, 11.658], [1.514, 0.478, 9.783], [0.363, 0.413, 12.7], [1.615, 9.423, 9.294], [5.696, 3.912, 12.367], [1.435, 9.415, 7.701], [3.192, 10.084, 5.813], [8.231, 4.339, 5.16], [9.772, 1.22, 11.816], [5.116, 2.912, 7.586], [6.744, 0.899, 8.376], [8.435, 6.738, 9.556], [7.1, 5.345, 5.842], [7.702, 2.66, 6.887], [7.386, 6.855, 8.346], [3.076, 8.867, 9.735], [7.171, 6.848, 5.162], [1.395, 3.776, 10.066], [4.993, 5.739, 9.394], [2.51, 1.186, 10.872], [7.809, 2.93, 11.105], [4.367, 9.844, 9.626], [8.433, 6.76, 11.183], [7.063, 9.42, 11.028], [1.708, 10.411, 6.445], [7.702, 8.119, 7.379], [9.097, 1.572, 5.072], [4.621, 4.428, 13.454], [3.341, 5.171, 12.781], [4.488, 10.1, 8.042], [6.295, 1.896, 7.184], [0.551, 8.513, 10.082], [1.888, 0.799, 12.32], [5.653, 8.899, 5.868], [4.717, 10.113, 6.433], [10.487, 3.394, 6.375], [2.47, 2.781, 10.759], [2.803, 6.033, 11.524], [4.094, 6.305, 10.59], [5.07, 5.859, 24.85], [1.547, 5.753, 21.15], [5.474, 5.798, 19.42], [6.508, 9.362, 23.323], [10.732, 2.341, 19.544], [6.869, 4.212, 19.185], [1.459, 7.616, 19.397], [8.159, 0.664, 20.723], [2.958, 7.585, 20.759], [4.064, 5.824, 20.965], [4.061, 0.151, 18.856], [6.768, 5.905, 21.162], [2.628, 5.861, 24.798], [1.258, 2.362, 23.318], [10.32, 9.361, 24.849], [5.394, 0.612, 23.032], [1.663, 0.62, 19.227], [7.124, 0.61, 16.999], [9.298, 9.308, 20.872], [10.643, 7.612, 23.035], [5.514, 9.273, 19.499], [5.395, 7.61, 23.036], [4.338, 4.172, 19.113], [10.644, 4.112, 23.034], [0.329, 9.424, 19.47], [2.628, 2.362, 24.791], [6.963, 7.534, 19.154], [9.174, 4.11, 24.426], [6.511, 2.361, 23.328], [8.161, 4.114, 20.706], [10.32, 5.861, 24.849], [8.183, 7.606, 20.8], [4.084, 9.378, 21.042], [5.394, 4.11, 23.035], [2.67, 0.609, 22.836], [8.719, 2.934, 13.872], [1.259, 5.862, 23.323], [2.628, 9.365, 24.796], [3.922, 4.109, 24.424], [7.879, 2.364, 24.805], [7.922, 4.107, 22.842], [5.339, 6.221, 17.234], [3.011, 4.056, 20.679], [0.342, 5.835, 19.482], [7.922, 0.617, 22.842], [1.551, 2.382, 21.15], [7.921, 7.611, 22.842], [5.069, 9.36, 24.847], [3.922, 0.61, 24.421], [6.812, 2.388, 21.125], [6.508, 5.86, 23.325], [5.746, 8.33, 15.001], [3.923, 7.61, 24.425], [7.879, 9.365, 24.796], [6.763, 9.333, 21.14], [2.672, 4.113, 22.837], [1.511, 9.43, 21.17], [9.173, 7.611, 24.425], [10.322, 2.36, 24.846], [10.643, 0.611, 23.031], [9.443, 7.728, 18.791], [6.297, 0.415, 15.219], [5.069, 2.359, 24.85], [1.095, 9.522, 17.449], [4.382, 7.619, 19.274], [2.99, 0.588, 20.773], [7.879, 5.862, 24.798], [9.594, 0.639, 19.192], [9.649, 4.09, 19.266], [2.671, 7.611, 22.841], [1.259, 9.361, 23.322], [9.174, 0.611, 24.426], [1.308, 4.085, 16.99], [2.84, 1.133, 16.328], [0.624, 2.464, 17.463], [5.456, 9.72, 13.657], [5.423, 5.534, 14.401], [10.596, 0.92, 14.255], [4.624, 1.726, 15.482], [8.755, 9.59, 16.792], [1.649, 4.127, 19.106], [2.949, 4.089, 16.609], [9.303, 2.349, 21.017], [7.992, 6.926, 16.356], [6.416, 9.204, 17.52], [5.701, 2.006, 17.225], [3.239, 6.828, 15.434], [4.685, 8.564, 12.695], [5.618, 2.559, 19.285], [3.706, 9.078, 16.776], [8.062, 8.139, 17.517], [0.38, 3.789, 15.281], [0.647, 5.696, 17.38], [4.9, 6.803, 15.622], [9.75, 2.369, 15.052], [9.339, 5.979, 20.857], [6.743, 10.323, 12.371], [4.095, 2.254, 20.713], [2.714, 10.283, 17.457], [8.668, 1.876, 16.37], [4.161, 0.354, 13.874]]}, "run_times": ["melt and quench of 2 cells with the learned potential PET-MAD, 64 runs (173 atoms): 3,276 to 6,754 s each on 4 vCPUs (AMD EPYC).", "r²SCAN relaxation, 128 runs (173 atoms): 110 to 1,056 s each on 16 vCPUs (AMD EPYC, Intel Xeon).", "HSE06 single point, 4 runs (173 atoms): 512 to 878 s each on 16 vCPUs (AMD EPYC, Intel Xeon)."]}